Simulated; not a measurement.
{"formula": "Mn2SbAs", "space_group": "P-6m2", "property": "Bader charges", "method": {"name": "r²SCAN, with Bader's analysis of the density", "program": "our DFT code", "known_error": "In our tests on over 100 crystals, our DFT code's and VASP's mean charges of an element differed by 0.01 e in the median, and by about 0.3 e at most, in perchlorates, where our DFT code's match a calculation with all the electrons."}, "notes": ["A Bader charge is not an oxidation state: in a salt it's usually smaller, and in an alloy it also counts how the atoms share the space.", "Our own script averages the atoms' charges, and gives any maximum of the density on a bond between two like atoms of a non-metal or metalloid to those atoms.", "Electrons between the atoms, as in an electride, count as an atom's unless the density has a maximum there.", "The values leave out spin–orbit coupling.", "The remaining notes are on the crystal's structure and ground state.", "r²SCAN can give a metal moments that are too large, or that the real one lacks, and can choose the wrong order.", "r²SCAN's large moments on Mn made several metals' volumes over 5% too large in our tests."], "values": {"mean_charges_e": {"Mn": 0.77, "Sb": -0.62, "As": -0.93}, "mean_basin_volumes_Å3": {"Mn": 12.7, "Sb": 28.2, "As": 24.9}}, "structure": {"cell": {"a": 3.926, "c": 5.88}, "sites": [["Mn", "2g", 0, 0, 0.2648], ["Sb", "1c", "1/3", "2/3", 0], ["As", "1f", "2/3", "1/3", 0.5]], "relaxed_in": "r²SCAN", "starting_structure": "a calculated one from the Materials Project"}, "ground_state": {"method": "r²SCAN", "program": "our DFT code", "energy_above_hull_meV_per_atom": 38, "magnetic_order": "ferromagnetic"}, "run_times": {"this_property": ["Our DFT code, r²SCAN single point with Bader charges (4 atoms, 3,468 k-points, spin-polarised): 97 s on 4 vCPUs (AMD EPYC)."]}}